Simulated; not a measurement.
{"material": "amorphous Sb₃₇S₆₃", "family": "infrared chalcogenide glasses", "design": {"base": "S", "second": "Sb", "second_percent": 37, "third": null, "third_percent": 0, "fourth": null, "fourth_percent": 0}, "nominal_atomic_percent": {"S": 63.0, "Sb": 37.0}, "method": "One cell of this glass. A learned potential (a NEP) made a melt of about 100 atoms at 1400 K. The DFT code then cooled it on r²SCAN+rVV10's own forces, from 1200 to 300 K at 14 K/ps under 0.3 GPa, at Γ, with large-core PAW datasets, a cutoff of 300 eV, a smearing of 0.15 eV, steps of 7 fs and a loose convergence of the electrons. It then relaxed the atoms and the volume at 0 K, with its usual datasets. One cell's values scatter about the glass's. The load was chosen to bring six trial glasses near their measured densities when a learned potential cooled them. So fast a quench leaves more disorder than a real glass has, and the composition may really crystallise or unmix. The DFT code calculated the cells in r²SCAN+rVV10 at Γ, without spin. A cell counts as relaxed if no force is over 0.15 eV/Å. A learned potential proposes how the ions follow a strain or a field, and directions in which it slides are pinned. That can leave one cell's modulus a fifth too high. The moduli are Voigt's averages, an upper bound. Neighbours are counted within 0.4 Å of the sum of their covalent radii but not across four-membered rings, and their means are over the atoms. The mean bond length averages each kind of bond's median. The formation energy is from the elements' crystals, in the same build and at the same cutoff but on their own k-meshes, with no correction. The electrons' responses are plain r²SCAN's. ε∞ and the Born charges are by perturbation theory, on a shifted 2×2×2 mesh. The spectrum is the DFT code's, of independent electrons on a 2×2×2 mesh, with the empty bands raised by HSE06's shift. Tauc's line is fitted where α is 100,000 to 400,000 per cm. The index is at 1550 nm, from that spectrum alone. The index leaves out the defects' absorption, below the Tauc gap or under 0.25 eV in r²SCAN. From that cut up to the foot of the range of Tauc's fit, or to 0.2 eV above the cut if that is higher, ε₂ is capped by a curve of Tauc's form, (1 − cut/E)², which is scaled to meet the spectrum there, so that ε₂ falls to zero with no step. That shape is a choice. The cut, and the share of ε₂ that the cap keeps, are the whole glass's. A nearly gapless cell's index can be a fifth from the others'. In plain r²SCAN this cell's gap is 1.59 eV at Γ, but 1.54 eV on the spectrum's mesh, so a gap at Γ overstates its band gap.", "check_against_measurements": "None of these values has been checked against measurements.", "atoms_in_the_cell": {"S": 64, "Sb": 38}, "density_g_per_cm3": 3.91, "youngs_modulus_gpa": null, "mean_coordination": 2.471, "mean_bond_length_angstrom": 2.464, "formation_energy_ev_per_atom": -0.193, "static_dielectric_constant": 20.516, "refractive_index": 2.7, "tauc_gap_ev": 1.914, "bulk_modulus_gpa": null, "shear_modulus_gpa": null, "electronic_dielectric_constant": 7.638, "hse06_gap_between_levels_at_gamma_ev": 2.076, "failures": [], "structure_relaxed_by_dft": {"cubic_cell_side_angstrom": 14.156, "positions_angstrom": {"S": [[3.963, 13.101, 12.785], [2.647, 8.826, 3.289], [13.184, 11.804, 14.015], [7.658, 0.229, 2.61], [7.253, 6.929, 7.219], [4.391, 11.032, 5.776], [3.661, 8.378, 11.481], [5.075, 7.535, 0.901], [2.577, 13.033, 7.239], [0.792, 0.157, 12.393], [6.915, 6.762, 3.803], [9.719, 6.371, 2.068], [7.211, 13.973, 12.594], [5.432, 11.999, 9.512], [3.956, 2.226, 6.849], [6.568, 2.777, 9.754], [8.289, 14.004, 9.568], [1.325, 6.34, 8.479], [3.602, 0.992, 10.039], [13.154, 12.642, 7.336], [9.116, 1.623, 0.061], [7.372, 12.767, 6.062], [11.265, 1.265, 5.441], [13.479, 3.897, 4.131], [0.493, 3.662, 13.064], [11.4, 1.634, 9.067], [0.446, 1.762, 6.738], [5.134, 3.67, 3.927], [11.399, 3.975, 0.373], [2.074, 6.773, 0.08], [9.225, 13.271, 3.366], [5.342, 1.535, 0.911], [10.66, 11.508, 5.19], [10.076, 8.09, 5.562], [9.185, 11.403, 0.31], [1.588, 12.693, 1.577], [10.118, 8.124, 11.956], [6.502, 9.99, 13.279], [10.154, 4.58, 5.159], [6.702, 8.989, 10.022], [8.467, 5.496, 10.878], [2.219, 3.914, 2.139], [7.039, 4.859, 0.541], [1.299, 9.365, 6.595], [10.149, 2.74, 1.45], [4.373, 4.664, 12.129], [8.876, 10.375, 7.884], [13.885, 10.146, 0.882], [5.47, 9.3, 5.755], [11.459, 12.368, 10.212], [3.465, 12.383, 2.381], [13.115, 9.628, 3.934], [5.971, 10.445, 2.621], [12.426, 8.713, 0.469], [10.214, 2.436, 10.538], [1.35, 11.445, 10.072], [12.89, 6.905, 6.43], [7.514, 1.899, 5.837], [10.794, 13.383, 11.876], [4.018, 6.111, 6.265], [11.575, 5.76, 9.15], [2.083, 0.961, 3.881], [13.482, 1.408, 1.664], [13.588, 7.167, 11.63]], "Sb": [[12.794, 2.099, 13.57], [7.17, 8.78, 1.287], [1.533, 12.076, 13.187], [12.177, 3.44, 6.192], [10.363, 13.587, 8.271], [1.603, 3.19, 4.843], [6.264, 13.834, 8.182], [8.737, 3.818, 9.122], [5.11, 4.736, 9.769], [13.322, 7.485, 9.037], [1.767, 1.402, 1.51], [8.663, 8.041, 8.913], [11.248, 6.394, 3.973], [8.703, 12.054, 12.111], [2.891, 3.055, 8.896], [3.906, 9.862, 1.391], [12.304, 9.193, 12.184], [5.867, 3.696, 6.274], [1.216, 6.957, 6.063], [4.573, 6.108, 3.747], [8.048, 4.701, 2.803], [2.436, 6.269, 11.876], [10.967, 10.417, 2.954], [10.914, 5.792, 11.533], [5.89, 13.32, 0.431], [2.089, 10.771, 4.652], [10.805, 12.916, 1.402], [5.069, 7.856, 7.815], [12.115, 9.434, 6.193], [0.457, 5.125, 0.922], [0.777, 13.519, 8.896], [6.946, 2.742, 13.528], [8.444, 10.301, 5.502], [3.066, 1.213, 12.446], [6.17, 0.249, 4.623], [13.405, 0.055, 5.396], [3.363, 11.069, 8.478], [5.976, 7.85, 12.178]]}}, "notes_on_the_results": {"why_null": "Values of youngs_modulus_gpa, bulk_modulus_gpa and shear_modulus_gpa that aren't known to be sound are left out."}, "run_times": ["melt and quench on a learned NEP in LAMMPS, and an anneal on PET-MAD-S 1.6, of which only 4 hot melts are used here, 6 runs (98 to 102 atoms): 1,258 to 1,349 s each on 4 vCPUs (AMD EPYC).", "r²SCAN+rVV10 dynamics in the DFT code, for one of a quench's four stages, 16 runs (98 to 102 atoms): 216 to 320 s each on one H100.", "r²SCAN+rVV10 relaxation, 4 runs (98 to 102 atoms): 42 to 168 s each on 8 vCPUs (AMD EPYC, Intel Xeon).", "r²SCAN optical spectrum and HSE06 levels in the DFT code, 4 runs (98 to 102 atoms): 68 to 128 s each on 16 vCPUs (AMD EPYC, Intel Xeon).", "r²SCAN+rVV10 elastic constants in the DFT code, with the ions' moves proposed by the learned potential PET-MAD-S 1.6, 4 runs (98 to 102 atoms): 133 to 246 s each on 16 vCPUs (AMD EPYC, Intel Xeon).", "r²SCAN response to a field in the DFT code, 4 runs (98 to 102 atoms): 16 to 19 s each on one H100.", "r²SCAN+rVV10 force constants in the DFT code, along moves proposed by the learned potential PET-MAD-S 1.6, 4 runs (98 to 102 atoms): 82 to 216 s each on 16 vCPUs (AMD EPYC, Intel Xeon)."]}